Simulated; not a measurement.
{"formula": "FePd15Sn4", "space_group": "P4/mmm", "property": "electric field gradients and quadrupole couplings", "method": {"name": "r²SCAN", "program": "our DFT code", "known_error": "In our tests on 74 crystals, none a known magnet or with a U, 83 quadrupole couplings lay typically 10% from the measured ones, but small ones can be far off, and in four salts with nearly degenerate d orbitals Fe's Mössbauer splittings were mostly 1.6 to 3 times too large."}, "notes": ["The gradients are for atoms at rest. Vzz is the tensor's principal value of largest size. A coupling is the size of eQVzz/h, for the isotope's tabulated quadrupole moment Q (Stone, IAEA, INDC(NDS)-0833, 2021). A site's number counts its element's sites in the structure's order.", "Spin–orbit coupling is left out, which can move the gradients at and beside Sn. In our tests it moved some heavy elements' by next to nothing, and Bi's in Bi₂Se₃ by over half.", "The gradients are those of the magnetic state, whose order, uneven filling of the orbitals or slight distortion can give a site a gradient or an asymmetry that the structure's symmetry forbids. Where it makes a site's atoms differ, the largest is given. An NQR line leaves out the hyperfine field of that order, which would split it.", "The remaining notes are on the crystal's structure and ground state.", "r²SCAN puts the magnetic metals Cr, Fe and Co too low in energy beside many of their compounds, so one that has been made can seem unstable, most of all where that element is among its competing phases.", "r²SCAN can give a metal moments that are too large, or that the real one lacks, and can choose the wrong order."], "caution": "Some of these results are doubtful; see the notes after them.", "values": {"sites": {"Fe": {"Vzz_1e21_V_per_m2": 0.69, "asymmetry": 0.0}, "Pd1": {"Vzz_1e21_V_per_m2": -3.46, "asymmetry": 0.0, "Vzz_axis": "along c", "isotope": "105Pd", "quadrupole_coupling_size_MHz": 55.3, "highest_NQR_line_MHz": 16.6}, "Pd2": {"Vzz_1e21_V_per_m2": -8.25, "asymmetry": 0.05, "Vzz_axis": "at right angles to c", "isotope": "105Pd", "quadrupole_coupling_size_MHz": 132, "highest_NQR_line_MHz": 39.5}, "Pd3": {"Vzz_1e21_V_per_m2": -7.73, "asymmetry": 0.0, "Vzz_axis": "along c", "isotope": "105Pd", "quadrupole_coupling_size_MHz": 123, "highest_NQR_line_MHz": 37.0}, "Pd4": {"Vzz_1e21_V_per_m2": -8.13, "asymmetry": 0.0, "Vzz_axis": "along c", "isotope": "105Pd", "quadrupole_coupling_size_MHz": 130, "highest_NQR_line_MHz": 38.9}, "Pd5": {"Vzz_1e21_V_per_m2": -5.82, "asymmetry": 0.05, "Vzz_axis": "at right angles to c", "isotope": "105Pd", "quadrupole_coupling_size_MHz": 92.8, "highest_NQR_line_MHz": 27.8}, "Pd6": {"Vzz_1e21_V_per_m2": -8.47, "asymmetry": 0.07, "Vzz_axis": "at right angles to c", "isotope": "105Pd", "quadrupole_coupling_size_MHz": 135, "highest_NQR_line_MHz": 40.5}, "Sn1": {"Vzz_1e21_V_per_m2": null}, "Sn2": {"Vzz_1e21_V_per_m2": null}}}, "structure": {"cell": {"a": 3.984, "c": 19.79}, "sites": [["Fe", "1a", 0, 0, 0], ["Pd", "1c", 0.5, 0.5, 0], ["Pd", "2e", 0, 0.5, 0.5], ["Pd", "2h", 0.5, 0.5, 0.1957], ["Pd", "2h", 0.5, 0.5, 0.3984], ["Pd", "4i", 0, 0.5, 0.0934], ["Pd", "4i", 0, 0.5, 0.2968], ["Sn", "2g", 0, 0, 0.1947], ["Sn", "2g", 0, 0, 0.3984]], "relaxed_in": "r²SCAN", "starting_structure": "a calculated one from the Alexandria database"}, "ground_state": {"method": "r²SCAN", "program": "our DFT code", "energy_above_hull_meV_per_atom": 11, "magnetic_order": "ferromagnetic", "kind_of_order_is_decided_in_this_method": false}, "notes_on_the_results": {"notes": ["In 10²¹ V/m², Vzz comes out as −0.2 (asymmetry 0.00) at Sn1 and −0.02 (asymmetry 0.00) at Sn2. That isn't given as a value, since it changes much with the k-points.", "By Löwdin's projections, Pd2's d orbitals hold 9.38 electrons, and dxy + dx²−y² − (dxz + dyz)/2 − dz² is −0.06, with z along the axis of Vzz; Pd4's d orbitals hold 9.37 electrons, and dxy + dx²−y² − (dxz + dyz)/2 − dz² is −0.05, with z along the axis of Vzz; Pd6's d orbitals hold 9.38 electrons, and dxy + dx²−y² − (dxz + dyz)/2 − dz² is −0.06, with z along the axis of Vzz. These counts move charge from anions to cations, so they compare only between sites with like neighbours, and to about 0.03 electron. A positive imbalance makes Vzz more positive, but uneven p orbitals, which aren't counted, often outweigh it.", "The gradient at Pd1, Pd2, Pd3, Pd4, Pd5 and Pd6 is what is left of large parts that cancel. In our repeats of gradients over 0.3 × 10²¹ V/m² that passed our other checks, our DFT code's and VASP's sizes differed by over a quarter at 3 of 36 sites of Pd and 12 of 55 of Pt.", "At Fe, a coarser mesh of k-points may change the gradient by up to a quarter, or by 0.04 × 10²¹ V/m² where it is small.", "The remaining notes are on the crystal's structure and ground state.", "The magnetic order is undecided, since the lowest states are too close to rank with confidence."]}, "run_times": {"this_property": ["Our DFT code, r²SCAN single point with electric field gradients, 2 runs (20 atoms, spin-polarised): 1.7 min (324 k-points) and 2.1 min (576 k-points) on 16 vCPUs (Intel Xeon).", "Our DFT code, r²SCAN single point (20 atoms, 784 k-points, spin-polarised): 6.8 min on 16 vCPUs (Intel Xeon).", "Together these used 2.8 vCPU-hours."]}}